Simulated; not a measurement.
{"material": "amorphous TiO₂", "defect": "Lu in place of Ti", "method": "These results are calculated by density functional theory, in the hybrid HSE06 unless a key names another functional. The film is modelled by 6 periodic cells, with no surface, which were chosen from 8 for a low energy and a wide gap. First the learned potential PET-MAD-S 1.6 quenched them from the melt at about 50 K/ps, with springs to keep hot anions from pairing. r²SCAN then aged each by keeping whichever of over 100 local disturbances lowered it, and r²SCAN+rVV10 relaxed it to zero stress. Plain r²SCAN then relaxed its atoms once more. Each site is a random Ti atom of a cell. The film only relaxes about the defect, and isn't melted or annealed with it, so an impurity that was there during growth may be bonded otherwise. Our plane-wave PAW DFT code relaxed each charge at fixed volume and spin, first in r²SCAN (500 eV) from distorted starts and from the neighbouring charges' structures, and then in HSE06 (450 eV) from the best of those, at Γ. Spin–orbit coupling and zero-point motion are left out. Charged cells have Kumagai and Oba's correction, and vertical levels that of Gake et al., both in our own code, with the film's dielectric constants from perturbation theory in r²SCAN, at Γ in one to three of its cells.", "known_error": "In our tests, mostly on vacancies, H and main-group guests in oxides and nitrides, a site's thermodynamic level in HSE06 moved by 0.05 eV in VASP at the same structures (root mean square), by 0.2 in a cell four times as large, and by 0.2 with 60% more starts, which moved a mean of six sites by 0.1. Most hardly moved, and a few by 1 eV or more. Those starts moved HSE06's vertical levels by 0.4 eV, and formation energies in both HSE06 and r²SCAN by 0.2, apart from two sites in Si₃N₄. Where we compared them, HSE06's gaps of such cells lay from about 1.5 eV under measured ones (SiO₂ and AlN) to about 1 over (Nb₂O₅), so whether a level near an edge is in a real film's gap isn't settled.", "check_against_measurements": "In HSE06, eleven vertical levels in amorphous oxides were 0.9 eV from measured absorption, photoemission and detrapping energies (root mean square), which misses our bar of 0.6, though an absorption also has the attraction that these leave out. The error in a change was 1.2 eV, against 2.1 for predicting none. HSE06's thermodynamic levels in two silicate glasses failed against redox potentials in melts: under 80% of pairs were in order, and changes were worse than predicting none. A melt compensates each charge and these cells don't, and the errors follow the defect's charge, by about 1 eV for each unit.", "definitions": "A level is the Fermi level at which two relaxed charges are equal in energy, whatever barrier lies between them. A vertical level keeps the atoms of its first charge, and has no attraction between electron and hole. Each method's edges are its own highest filled and lowest empty levels of the same cell with nothing added. They can be tail states, and they and the film's own traps can lie on the miscoordinated atoms that a fast quench leaves. U is the level at which a charge gains an electron less that at which it loses one. It is given only at sites where every carrier is on or beside the defect, and the spin on the Lu changes in both steps with no bond between anions made or broken, so its mean needn't be the difference of the mean levels. A carrier counts as spread if under about half of it lies in a sphere of 15 atoms' volume. So small a cell can't hold a shallow, hydrogen-like state. A state with no unpaired electron is spin-restricted. Each method has its own state of each charge, which is the lowest that it found, except that one with a spread carrier has to be 0.7 eV lower to count, and one with a carrier trapped elsewhere 0.5 eV. Charges that weren't tried can be lower, as the film itself can trap further carriers. A bond is any contact within 0.45 Å of the covalent radii's sum that no third atom bridges at over 80°. Formation energies have the Fermi level at the method's own valence edge, and exchange atoms with hcp Lu and ω-Ti. They leave out what the glass itself gained, where undoing the defect shows a gain. If the Lu held all the change, its formal valence would be the charge plus 4. An atom's spin or share is that in its Voronoi cell.", "charges_tried": ["0", "−1"], "site": "5 of 6", "place_angstrom": [2.83, 2.16, 11.14], "bonds_of_the_Ti_that_was_there_in_r2scan": "O at 1.82, O at 1.86, O at 1.87, O at 1.95, O at 2.02 Å", "the_host_cells_atoms_by_number_of_bonds_in_r2scan": {"O": {"2": 16, "3": 49, "4": 7}, "Ti": {"5": 12, "6": 21, "7": 3}}, "structure_before_relaxing_made_from_the_r2scan_host": {"lattice_angstrom": [[10.598, 0.088, -0.123], [0.089, 10.547, -0.091], [-0.128, -0.089, 11.126]], "positions_angstrom": {"O1": [3.13, 9.48, 5.54], "O2": [3.75, 8.34, 9.42], "O3": [0.63, 1.91, 8.08], "O4": [7.34, 2.26, 3.4], "O5": [7.53, 2.37, 9.15], "O6": [6.27, 10.16, 5.37], "O7": [8.81, 9.53, 0.02], "O8": [8.12, 7.13, 4.63], "O9": [8.92, 0.26, 5.01], "O10": [9.63, 1.46, 10.42], "O11": [5.44, 4.07, 9.72], "O12": [1.95, 5.38, 2.14], "O13": [6.67, 7.08, 6.96], "O14": [5.39, 8.2, 3.67], "O15": [3.64, 4.04, 0.66], "O16": [0.79, 0.66, 3.8], "O17": [9.02, 5.43, 6.49], "O18": [6.1, 1.52, 6.97], "O19": [10.34, 7.64, 5.94], "O20": [7.91, 5.31, 10.35], "O21": [2.17, 3.1, 3.22], "O22": [5.11, 6.12, 11.08], "O23": [2.23, 6.89, 5.01], "O24": [5.13, 3.42, 3.04], "O25": [3.52, 4.98, 4.67], "O26": [7.21, 5.79, 2.03], "O27": [8.35, 9.03, 6.47], "O28": [0.64, 10.0, 6.58], "O29": [6.01, 10.56, 2.42], "O30": [3.5, 0.93, 7.66], "O31": [9.66, 4.08, 8.82], "O32": [0.9, 4.98, 6.38], "O33": [2.56, 6.31, 10.87], "O34": [4.18, 6.16, 2.51], "O35": [1.37, 2.35, 0.89], "O36": [4.38, 1.67, 1.07], "O37": [5.25, 1.43, 9.38], "O38": [9.12, 7.21, 8.45], "O39": [0.69, 5.95, 9.11], "O40": [3.6, 5.98, 8.48], "O41": [7.16, 1.04, 0.64], "O42": [3.0, 0.09, 2.86], "O43": [9.89, 7.13, 0.0], "O44": [0.43, 8.78, 4.14], "O45": [6.05, 5.76, 4.3], "O46": [0.76, 10.27, 1.14], "O47": [2.78, 3.23, 9.5], "O48": [1.81, 7.35, 7.38], "O49": [5.58, 9.85, 10.35], "O50": [8.08, 4.43, 4.51], "O51": [7.53, 10.13, 8.44], "O52": [6.28, 7.63, 9.26], "O53": [3.29, 3.84, 7.0], "O54": [4.33, 6.8, 6.23], "O55": [10.52, 4.6, 0.42], "O56": [8.95, 1.49, 7.19], "O57": [2.75, 0.55, 10.2], "O58": [6.61, 8.27, 1.22], "O59": [4.0, 8.55, 0.94], "O60": [9.91, 2.73, 2.27], "O61": [2.97, 8.24, 3.13], "O62": [1.12, 8.0, 1.58], "O63": [0.93, 8.61, 9.83], "O64": [8.27, 8.79, 3.0], "O65": [1.73, 1.91, 5.9], "O66": [6.5, 4.29, 7.0], "O67": [9.08, 0.44, 2.24], "O68": [4.9, 9.3, 7.54], "O69": [9.97, 2.68, 5.0], "O70": [6.81, 3.5, 1.24], "O71": [4.1, 1.34, 4.84], "O72": [-0.13, 4.94, 3.57], "Ti73": [7.53, 0.26, 6.55], "Ti74": [-0.62, 4.42, 5.19], "Ti75": [2.81, 5.58, 6.51], "Ti76": [0.62, 4.04, 2.14], "Ti77": [2.39, 1.54, 4.17], "Ti78": [10.36, 1.41, 0.96], "Ti79": [6.63, 4.93, 0.08], "Ti80": [4.56, 0.14, 6.1], "Ti81": [7.0, 7.32, 3.13], "Ti82": [5.91, 1.85, 1.92], "Ti83": [4.88, 7.5, 7.9], "Ti84": [9.0, 1.65, 3.63], "Ti85": [9.2, 8.66, 4.8], "Ti86": [9.77, 5.48, 10.18], "Ti87": [9.52, 2.36, 8.8], "Ti88": [4.16, 10.36, 9.14], "Ti89": [2.43, 2.4, 7.66], "Ti90": [1.58, 8.54, 5.8], "Ti91": [3.72, 4.79, 10.17], "Ti92": [6.8, 0.66, 9.95], "Ti93": [6.84, 4.29, 3.14], "Ti94": [7.78, 9.87, 1.47], "Ti95": [1.46, 9.57, 2.8], "Ti96": [2.67, 6.98, 1.54], "Ti97": [10.57, 8.75, 0.02], "Ti98": [10.46, 6.39, 7.28], "Ti99": [7.19, 5.58, 5.88], "Ti100": [4.5, 9.42, 2.48], "Ti101": [0.01, 1.09, 6.36], "Ti102": [2.07, 7.3, 9.3], "Ti103": [7.72, 8.19, 8.07], "Ti104": [3.97, 6.92, 4.31], "Ti105": [6.11, 2.94, 8.19], "Ti106": [3.55, 4.41, 2.94], "Ti107": [5.35, 7.99, 10.91], "Lu108": [2.83, 2.16, 11.14]}}, "gap_in_hse06_ev": 4.22, "gap_in_r2scan_ev": 2.98, "levels": [{"charges": "0/−1", "above_valence_edge_in_hse06_ev": 0.98, "below_conduction_edge_in_hse06_ev": 3.24, "above_valence_edge_in_r2scan_ev": 0.29, "notes_on_hse06": ["Here the spin changes on the atoms beside the Lu, and hardly on the Lu itself."]}], "vertical_levels": [{"from_charge": "0", "to_charge": "−1", "above_valence_edge_in_hse06_ev": 2.57, "below_conduction_edge_in_hse06_ev": 1.65}], "states_in_hse06": [{"charge": "0", "unpaired_electrons": 1, "carriers": "on or beside the defect", "lowest_of_the_charges_tried_at_fermi_levels": "below 0.98 eV", "formation_energy_in_r2scan_ev": 1.54, "bonds_of_the_added_Lu": "O at 2.06, O at 2.08, O at 2.09, O at 2.16, O at 2.32 Å", "atoms_with_most_spin": [{"atom": "O15", "spin": 0.82, "from_the_added_atom_angstrom": 2.3, "bonds": "Ti at 2.12, Ti at 2.19, Lu at 2.32 Å"}], "other_minima": [{"uncorrected_energy_over_this_in_hse06_ev": -0.23, "unpaired_electrons": 1, "carriers": "some trapped elsewhere in the film"}, {"uncorrected_energy_over_this_in_hse06_ev": 0.43, "unpaired_electrons": 1}], "unpaired_electrons_tried_in_either_method": [1], "starts": {"HSE06": 4, "r²SCAN": 10}, "largest_force_ev_per_angstrom": 0.029, "relaxed_positions_of_atoms_that_moved_over_0.15_angstrom": {"O1": [3.11, 9.37, 5.43], "O18": [6.43, 1.74, 6.94], "O30": [3.63, 0.95, 7.52], "O35": [1.11, 2.35, 1.13], "O36": [4.52, 1.83, 1.02], "O47": [2.84, 3.35, 9.39], "O56": [9.07, 1.39, 7.3], "O57": [2.73, 0.24, 9.93], "O60": [9.72, 2.77, 2.35], "O66": [6.52, 4.41, 7.09], "O67": [8.99, 0.45, 2.36], "Ti78": [10.19, 1.38, 1.07], "Ti80": [4.41, -0.02, 6.01], "Ti91": [3.8, 4.83, 10.0], "Lu108": [2.66, 2.0, 11.06]}}, {"charge": "−1", "unpaired_electrons": 0, "lowest_of_the_charges_tried_at_fermi_levels": "above 0.98 eV", "formation_energy_in_r2scan_ev": 1.82, "correction_included_in_hse06_ev": -0.13, "bonds_of_the_added_Lu": "O at 2.06, O at 2.08, O at 2.11, O at 2.17, O at 2.24 Å", "unpaired_electrons_tried_in_either_method": [0], "starts": {"HSE06": 2, "r²SCAN": 9}, "largest_force_ev_per_angstrom": 0.017, "relaxed_positions_of_atoms_that_moved_over_0.15_angstrom": {"O18": [6.37, 1.7, 6.97], "O30": [3.62, 0.97, 7.55], "O35": [1.12, 2.39, 1.08], "O36": [4.5, 1.59, 1.16], "O47": [2.83, 3.32, 9.36], "O56": [9.05, 1.4, 7.3], "O57": [2.73, 0.26, 9.96], "O60": [9.75, 2.77, 2.35], "O68": [4.78, 9.22, 7.48], "Ti78": [10.23, 1.4, 1.06], "Ti80": [4.4, 0.01, 6.04], "Lu108": [2.75, 2.03, 11.11]}}]}